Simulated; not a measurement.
{"formula": "LiBaErS3", "space_group": "Cmcm", "property": "Bader charges", "method": {"name": "r²SCAN, with Bader's analysis of the density", "program": "our DFT code", "known_error": "In our tests on ten compounds of lanthanides with 4f in the core, our DFT code's charge on the lanthanide was 0.03 to 0.08 e higher than VASP's, and no other element's differed by more."}, "notes": ["A Bader charge is not an oxidation state: in a salt it's usually smaller, and in an alloy it also counts how the atoms share the space.", "Our own script averages the atoms' charges, and gives any maximum of the density on a bond between two like atoms of a non-metal or metalloid to those atoms.", "The remaining notes are on the crystal's structure and ground state.", "Er is calculated as trivalent, with its 4f electrons held in the core, so their moment and levels are left out. Its PAW file is pslibrary's, regenerated with an added f projector that was set by agreement with VASP.", "The gap in r²SCAN is usually too narrow, but the 4f levels that are left out, above all Pr's and Tb's, can really lie inside a wide gap, and make the real one narrower still."], "values": {"mean_charges_e": {"Li": 0.86, "Ba": 1.51, "Er": 1.96, "S": -1.45}, "mean_basin_volumes_Å3": {"Li": 3.2, "Ba": 26.5, "Er": 14.8, "S": 31.7}}, "structure": {"cell": {"a": 4.064, "b": 13.492, "c": 10.196}, "sites": [["Li", "4c", 0, 0.4704, 0.25], ["Ba", "4c", 0, 0.7445, 0.25], ["Er", "4a", 0, 0, 0], ["S", "4c", 0, 0.0649, 0.25], ["S", "8f", 0, 0.3706, 0.0591]], "relaxed_in": "r²SCAN", "starting_structure": "a calculated one, made by putting other elements into a structure from the Materials Project or the Crystallography Open Database and relaxing it with the learned potential PET-OMat"}, "ground_state": {"method": "r²SCAN", "program": "our DFT code", "energy_above_hull_meV_per_atom": 0, "magnetic_order_without_4f_moments": "none"}, "run_times": {"this_property": ["Our DFT code, r²SCAN single point with Bader charges (12 atoms, 144 k-points): 19 s on 4 vCPUs (Intel Xeon)."]}}